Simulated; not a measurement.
{"formula": "C18H14N4O2", "space_group": "P-1", "property": "effective masses", "method": {"name": "r²SCAN+rVV10 without spin–orbit coupling or phonons, as the bare bands' conductivity masses, averaged over each edge's carriers at 300 K", "program": "The DFT code and BoltzTraP2 26.3.1"}, "notes": ["A carrier's mass is the harmonic mean over directions.", "The distance to the next band is the least at one k-point, among the states within 0.1 eV of the edge.", "A density-of-states mass gives the effective density of states at 300 K, and can lie under the conductivity mass where a band isn't parabolic.", "Coordinates of k are in the reciprocal axes of the conventional cell.", "The remaining notes are on the crystal's structure and ground state.", "In a crystal of molecules, the gap in r²SCAN+rVV10 was typically 35 to 45% narrower than by G₀W₀ in our tests."], "caution": "Some of these results are doubtful; see the notes after them.", "structure": {"cell": {"a": 5.709, "b": 7.596, "c": 8.685, "alpha": 81.65, "beta": 75.22, "gamma": 72.13}, "sites": [["C", "2i", 0.0266, 0.4345, 0.3533], ["C", "2i", 0.0438, 0.3571, 0.2013], ["C", "2i", 0.2105, 0.4698, 0.5629], ["C", "2i", 0.2384, 0.4037, 0.4168], ["C", "2i", 0.2498, 0.1498, 0.9039], ["C", "2i", 0.2923, 0.8044, 0.255], ["C", "2i", 0.3575, 0.2712, 0.9492], ["C", "2i", 0.3866, 0.0462, 0.7748], ["C", "2i", 0.3783, 0.933, 0.3059], ["H", "2i", 0.066, 0.1391, 0.9693], ["H", "2i", 0.1121, 0.7807, 0.3159], ["H", "2i", 0.2649, 1.0128, 0.4066], ["H", "2i", 0.3082, 0.9489, 0.7398], ["H", "2i", 0.3435, 0.4602, 0.1005], ["H", "2i", 0.3717, 0.4465, 0.6146], ["H", "2i", 0.4243, 0.3297, 0.3523], ["O", "2i", 0.1157, 0.714, 0.8116], ["N", "2i", 0.2514, 0.3696, 0.0851], ["N", "2i", 0.421, 0.702, 0.1315]], "relaxed_in": "r²SCAN+rVV10", "starting_structure": "a measured one from the Crystallography Open Database"}, "values": {"electron_mass_mₑ": 2.0, "electron_masses_by_direction_mₑ": {"at 15° from [1−1−1]": 0.92, "at 22° from the normal to the bc plane": 3.2, "at 17° from [11−1]": 8.0}, "electron_density_of_states_mass_mₑ": 2.4, "effective_density_of_conduction_states_at_300_K_per_cm3": 9.4e+19, "conduction_bottom_at": "zone-boundary point k = (0.5, 0, 0.5)", "distance_to_the_next_conduction_band_eV": 0.69, "hole_mass_mₑ": 11, "hole_masses_by_direction_mₑ": {"at 28° from [10−1]": 6.3, "at 6° from [111]": 15, "at 17° from [01−1]": 19}, "hole_density_of_states_mass_mₑ": 8.4, "effective_density_of_valence_states_at_300_K_per_cm3": 6.1e+20, "valence_top_at": "zone-boundary point k = (0.5, 0, 0)", "distance_to_the_next_valence_band_eV": 0.01}, "ground_state": {"method": "r²SCAN+rVV10", "program": "dft", "energy_above_hull_meV_per_atom": 193, "magnetic_order": "none"}, "notes_on_the_results": {"notes": ["The remaining notes are on the crystal's structure and ground state.", "Its volume ends 7% smaller than in the measured structure from which it began. The calculation leaves out thermal and zero-point expansion."], "on_the_method": {"known_error": "We have no test on crystals of molecules or on bands as narrow as its holes', whose masses depend strongly on the functional, and whose real carriers often hop as small polarons."}}, "run_times": {"this_property": ["r²SCAN+rVV10 single point with band energies, 5 runs (38 atoms, 32 k-points): from 13 s (bands at 86 k-points) to 27 s (bands at 320 k-points) on 16 vCPUs (AMD EPYC), summing to 1.8 min.", "BoltzTraP2, band interpolation and Boltzmann transport (38 atoms, 4 bands, 628 irreducible k-points): 12 s on 4 vCPUs (AMD EPYC).", "Together these used 30 vCPU-minutes."]}}